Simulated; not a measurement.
{"formula": "BaMg(SO4)2", "space_group": "R-3", "property": "Seebeck coefficient against doping and temperature", "of": {"carriers": "electrons"}, "method": {"name": "Boltzmann equation at a constant relaxation time, on r²SCAN's bands with spin–orbit coupling", "program": "The DFT code and BoltzTraP2 26.3.1", "known_error": "In our only tests with gaps over 1 eV in r²SCAN, on three oxides and TiCoSb, whose gaps reach 2.2 eV, it fell short of all 14 measured coefficients, typically by a third."}, "notes": ["BoltzTraP2 interpolated the bands from 114 k-points that symmetry leaves distinct, and misses further points near the edges by about 1 meV.", "Each mass is that of one parabolic band with as many electrons and the same conductivity or Seebeck coefficient.", "The values without an axis are for grains of all orientations side by side.", "While one sign of carrier conducts, the coefficient depends on how the relaxation time changes with energy, and not on its length. The second set of values has scattering in proportion to the density of states, which in doped crystals missed measurements by more, nearly always falling short, and sometimes had the wrong sign.", "Doping only moves the Fermi level in the static crystal's bands, which is crude at 10²¹ per cm³. Phonon drag and polarons are left out, and whether the crystal can be so doped or so heated isn't calculated.", "The remaining notes are on the crystal's structure and ground state.", "The gap in r²SCAN is typically 20 to 30% too narrow, by our tests."], "structure": {"cell": {"a": 4.903, "c": 21.958}, "sites": [["Ba", "3a", 0, 0, 0], ["Mg", "3b", 0, 0, 0.5], ["S", "6c", 0, 0, 0.2431], ["O", "6c", 0, 0, 0.3109], ["O", "18f", 0.0249, 0.2986, 0.2227]], "relaxed_in": "r²SCAN", "starting_structure": "a calculated one from the Alexandria database"}, "values": {"net_doping_per_cm3": [1e+18, 1e+19, 1e+20, 1e+21], "seebeck_coefficient_microvolt_per_K": {"300 K": [-404, -213, -68, -50], "600 K": [-498, -303, -134, -81], "900 K": [-577, -381, -205, -109]}, "seebeck_coefficient_with_scattering_by_density_of_states_microvolt_per_K": {"300 K": [-354, -170, -43, 103], "600 K": [-444, -250, -83, 65], "900 K": [-505, -309, -127, 23]}, "seebeck_coefficient_by_axis_microvolt_per_K": {"a": {"300 K": [-404, -213, -68, -51], "600 K": [-498, -303, -135, -83], "900 K": [-578, -382, -207, -112]}, "c": {"300 K": [-404, -213, -68, -48], "600 K": [-498, -302, -133, -76], "900 K": [-574, -378, -201, -102]}}, "conductivity_over_relaxation_time_1e18_per_ohm_m_s": {"300 K": [0.056, 0.55, 5.3, 30], "600 K": [0.053, 0.53, 4.9, 25], "900 K": [0.043, 0.43, 3.8, 20]}, "conductivity_over_relaxation_time_by_axis_1e18_per_ohm_m_s": {"a": {"300 K": [0.057, 0.57, 5.4, 31], "600 K": [0.054, 0.54, 5.1, 26], "900 K": [0.044, 0.44, 3.9, 21]}, "c": {"300 K": [0.053, 0.53, 5.1, 27], "600 K": [0.051, 0.51, 4.7, 23], "900 K": [0.041, 0.41, 3.6, 19]}}, "fermi_level_above_the_conduction_band_bottom_eV": {"300 K": [-0.06, 0.01, 0.15, 0.42], "600 K": [-0.17, -0.04, 0.13, 0.37], "900 K": [-0.32, -0.14, 0.07, 0.32]}, "conductivity_mass_in_electron_masses": {"300 K": [0.51, 0.51, 0.53, 0.95], "600 K": [0.53, 0.53, 0.57, 1.1], "900 K": [0.65, 0.66, 0.74, 1.4]}, "seebeck_mass_in_electron_masses": {"300 K": [0.5, 0.5, 0.5, 1.7], "600 K": [0.52, 0.52, 0.56, 1.4], "900 K": [0.64, 0.64, 0.72, 1.3]}, "highest_power_factor_over_relaxation_time_1e10_W_per_m_K2_s": {"300 K": 7.5, "600 K": 16, "900 K": 24}, "doping_at_that_power_factor_per_cm3": {"300 K": 1e+21, "600 K": 1e+21, "900 K": 1e+21}, "seebeck_coefficient_at_that_power_factor_microvolt_per_K": {"300 K": -50, "600 K": -81, "900 K": -109}, "with_a_coefficient_of_at_least_100_microvolt_per_K": {"highest_power_factor_over_relaxation_time_1e10_W_per_m_K2_s": {"300 K": 2.9, "600 K": 10}, "doping_at_that_power_factor_per_cm3": {"300 K": 3e+19, "600 K": 2e+20}, "seebeck_coefficient_at_that_power_factor_microvolt_per_K": {"300 K": -130, "600 K": -101}}, "gap_of_these_bands_eV": 7.0}, "ground_state": {"method": "r²SCAN", "program": "dft", "energy_above_hull_meV_per_atom": 5, "magnetic_order": "none"}, "notes_on_the_results": {"notes": ["The bands have a gap of 7.00 eV, against a gap of 7.01 eV without spin–orbit coupling.", "Within 0.3 eV of their bottom, the conduction bands have minima at Γ (one valley).", "The highest power factor is sought among the dopings of 10¹⁷ to 10²¹ per cm³ that give the coefficient the carriers' own sign, and leave the Fermi level within 0.5 eV of the gap. At 300, 600 and 900 K it is still rising at one of those limits. At 300 and 600 K its coefficient is under 100 μV/K in size, so the carriers' own conduction of heat would leave a poor thermoelectric."]}, "run_times": {"this_property": ["r²SCAN+SOC single point with band energies, 3 runs (12 atoms, 81 k-points): from 12 s (bands at 46 k-points) to 13 s (bands at 72 k-points) on 16 vCPUs (AMD EPYC), summing to 37 s.", "BoltzTraP2, band interpolation and Boltzmann transport (12 atoms, 10 bands, 114 irreducible k-points): 6 s on 4 vCPUs (AMD EPYC).", "BoltzTraP2, band interpolation and search for valleys (12 atoms, 10 bands, 114 irreducible k-points): 3 s on 4 vCPUs (AMD EPYC).", "Together these used 10 vCPU-minutes."]}}